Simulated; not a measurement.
{"formula": "Ag3BiTe3", "space_group": "R-3", "property": "phonon spectrum", "method": {"name": "harmonic phonons by finite displacements in r²SCAN+rVV10", "program": "The DFT code for the forces and phonopy 4.13 for the interpolation, with our own scripts for the force constants and sums", "known_error": "In our tests of r²SCAN on insulators without moments, the highest optical frequency at Γ, without any longitudinal shift, was typically 1.3% from the measured one (91 crystals) and the entropy at 298 K 1.2% (62), with nine in ten within about 6 and 4%, but one soft polar mode was 30% too low."}, "notes": ["The force constants are from frozen waves at 4 distinct wavevectors, on a superlattice that is at least 15 Å across.", "The LO–TO splitting is from Born charges and ε∞ found by perturbation theory with r²SCAN.", "The optical frequencies at Γ are without the shift of the longitudinal modes.", "The sums over the modes are given whether or not the crystal survives to each temperature, and leave out anharmonicity and thermal expansion.", "An instability between the calculated wavevectors could be missed, as could a weak one to a uniform strain.", "The Debye temperature is that of a Debye spectrum with the same mean frequency, and can lie far from the usual one, which rests on the sound waves.", "Wavevectors q are in the reciprocal axes of the conventional cell.", "The vibrations are calculated without spin–orbit coupling, which can shift them with such heavy atoms.", "The remaining notes are on the crystal's structure and ground state.", "The ground state's two gaps alone don't show whether spin–orbit coupling has inverted the bands.", "r²SCAN+rVV10 puts Cu's and Ag's filled d levels too high, so such a compound's gap is typically 0.6 to 1.1 eV too narrow, and can close.", "With spin–orbit coupling a gap in r²SCAN+rVV10 is usually too narrow, unless the bands are inverted, so it needn't be nearer the real one than the gap without."], "caution": "Some of these results are doubtful; see the notes after them.", "structure": {"cell": {"a": 7.717, "c": 22.679}, "sites": [["Ag", "18f", 0.0085, 0.3693, 0.3658], ["Bi", "6c", 0, 0, 0.1681], ["Te", "18f", 0.0005, 0.685, 0.4256]], "relaxed_in": "r²SCAN+rVV10", "starting_structure": "a calculated one from the Alexandria database"}, "values": {"has_imaginary_modes": false, "highest_frequency_cm-1": 143, "optical_frequencies_at_gamma_cm-1": [31, 32, 32, 39, 40, 40, 42, 42, 44, 56, 58, 58, 60, 65, 65, 74, 74, 76, 76, 87, 87, 90, 90, 106, 107, 112, 112, 114, 114, 116, 116, 121, 121, 136, 136, 136, 138, 138, 138], "highest_longitudinal_frequency_at_gamma_cm-1": 140, "frequencies_at_zone_boundary_cm-1": {"q = (1/2, 0, 1/2)": [19, 21, 23, 28, 29, 29, 41, 43, 46, 48, 49, 50, 54, 55, 58, 59, 62, 71, 71, 73, 77, 82, 87, 89, 94, 97, 102, 103, 108, 110, 114, 115, 116, 119, 121, 125, 132, 133, 137, 138, 139, 140], "q = (0, 0, 3/2)": [21, 21, 26, 32, 36, 36, 46, 47, 47, 48, 48, 49, 52, 52, 53, 57, 57, 72, 74, 78, 78, 80, 80, 93, 93, 93, 94, 102, 102, 108, 116, 116, 117, 117, 122, 123, 132, 132, 140, 141, 141, 143], "q = (0, 1/2, 1)": [23, 24, 27, 29, 31, 37, 38, 40, 41, 44, 48, 50, 50, 55, 56, 59, 69, 71, 74, 75, 79, 79, 85, 85, 97, 98, 101, 104, 104, 108, 115, 116, 118, 119, 122, 123, 130, 133, 134, 138, 140, 141]}, "dispersion_cm-1": {"(ζ, 0, 0)": {"ζ = 0": [0, 0, 0, 31, 32, 32, 39, 40, 42, 42, 44, 51, 56, 58, 60, 64, 65, 65, 74, 76, 76, 76, 87, 90, 90, 106, 107, 112, 112, 114, 114, 114, 116, 121, 121, 123, 136, 136, 137, 138, 138, 138], "ζ = 3/4*": [13, 15, 21, 24, 31, 34, 39, 43, 45, 47, 50, 52, 54, 56, 57, 60, 65, 67, 73, 74, 80, 82, 83, 87, 94, 99, 103, 105, 107, 109, 113, 114, 117, 119, 122, 122, 131, 133, 137, 139, 140, 142], "ζ = 3/2": [23, 24, 27, 29, 31, 37, 38, 40, 41, 44, 48, 50, 50, 55, 56, 59, 69, 71, 74, 75, 79, 79, 85, 85, 97, 98, 101, 104, 104, 108, 115, 116, 118, 119, 122, 123, 130, 133, 134, 138, 140, 141]}, "(ζ, ζ, 0)": {"ζ = 0": [0, 0, 0, 31, 32, 32, 39, 40, 42, 42, 44, 51, 56, 58, 60, 64, 65, 65, 74, 76, 76, 76, 87, 90, 90, 106, 107, 112, 112, 114, 114, 114, 116, 121, 121, 123, 136, 136, 137, 138, 138, 138], "ζ = 1/3*": [5, 19, 22, 23, 30, 37, 38, 40, 42, 47, 50, 51, 52, 56, 59, 61, 66, 68, 75, 76, 81, 83, 83, 89, 95, 97, 100, 105, 107, 110, 111, 114, 118, 119, 121, 124, 130, 134, 135, 139, 139, 141], "ζ = 1/2": [23, 24, 27, 29, 31, 37, 38, 40, 41, 44, 48, 50, 50, 55, 56, 59, 69, 71, 74, 75, 79, 79, 85, 85, 97, 98, 101, 104, 104, 108, 115, 116, 118, 119, 122, 123, 130, 133, 134, 138, 140, 141]}, "(0, 0, ζ)": {"ζ = 0": [0, 0, 0, 31, 32, 32, 39, 40, 40, 42, 42, 44, 56, 58, 58, 60, 65, 65, 74, 74, 76, 76, 87, 87, 90, 91, 106, 112, 112, 112, 114, 116, 116, 121, 121, 132, 136, 136, 138, 138, 138, 140], "ζ = 3/4*": [13, 13, 27, 30, 37, 37, 40, 41, 41, 43, 47, 47, 53, 53, 56, 62, 62, 63, 73, 73, 81, 81, 85, 89, 89, 93, 100, 107, 107, 108, 115, 115, 119, 120, 120, 127, 134, 134, 139, 140, 140, 142], "ζ = 3/2": [21, 21, 26, 32, 36, 36, 46, 47, 47, 48, 48, 49, 52, 52, 53, 57, 57, 72, 74, 78, 78, 80, 80, 93, 93, 93, 94, 102, 102, 108, 116, 116, 117, 117, 122, 123, 132, 132, 140, 141, 141, 143]}}, "density_of_states": {"bin_width_cm-1": 10, "percent_of_modes": [1, 3, 6, 6, 10, 10, 6, 7, 7, 5, 9, 10, 6, 11, 3]}, "mean_frequency_cm-1": 81, "mean_frequency_by_element_cm-1": {"Ag": 73, "Bi": 64, "Te": 95}, "debye_temperature_of_the_mean_frequency_K": 155, "widest_gap_cm-1": 0, "zero_point_energy_meV_per_atom": 15.1, "vibrational_free_energy_meV_per_atom": {"50 K": 12, "100 K": 2, "200 K": -35, "298 K": -84, "600 K": -278, "1000 K": -595}, "vibrational_entropy_J_per_K_mol_atoms": {"50 K": 13.2, "100 K": 26.6, "200 K": 42.7, "298 K": 52.4, "600 K": 69.7, "1000 K": 82.4}, "isochoric_heat_capacity_J_per_K_mol_atoms": {"50 K": 16.0, "100 K": 21.9, "200 K": 24.1, "298 K": 24.6, "600 K": 24.8, "1000 K": 24.9}, "isochoric_specific_heat_at_298_K_J_per_g_K": 0.188, "mean_on_site_force_constant_N_per_m": {"Ag": 43, "Bi": 63, "Te": 77}, "rms_displacement_along_one_axis_at_298_K_Å": null, "rms_displacement_along_one_axis_at_0_K_Å": null, "rms_displacement_by_axis_at_298_K_Å": null}, "ground_state": {"method": "r²SCAN+rVV10", "program": "dft", "energy_above_hull_meV_per_atom": 35, "magnetic_order": "none"}, "notes_on_the_results": {"notes": ["No mode is imaginary at the wavevectors that were calculated. Between them the interpolation dips to 11i cm⁻¹ in a few modes, which is probably its own error. Calculated directly at q = (1/5, 0, 1/5), where it gave 10i, the lowest mode is 11 cm⁻¹.", "The zone's boundary is listed only where a wave doubles the cell. The softest mode there has 43% of its kinetic energy on Ag, 40% on Bi and 17% on Te, and moves the atoms mostly perpendicular to c. Ag moves furthest.", "The spectrum has no gap wider than 6 cm⁻¹.", "The displacements are unsettled and may be far off, and the sums at 50 to 200 K are less sure than the rest, since they rest on the longest waves, which the interpolation makes too soft.", "The dispersion's lines are in the reciprocal axes of the conventional cell, and run from Γ up to the wave that doubles the primitive cell. A point with * is interpolated, which is least sure for the lowest branches, and can make a real mode imaginary. At ζ = 0 the longitudinal modes have their shift for that direction. Here the interpolation may well make the lowest modes too soft."]}, "run_times": {"this_property": ["r²SCAN+rVV10 single point, 2 runs (14 atoms): 14 s (4×4×4 k-mesh) and 35 s (80 k-points) on 4 vCPUs (AMD EPYC).", "r²SCAN+rVV10 single point, 84 runs: from 11 s (14 atoms, 4×4×4 k-mesh) to 8.8 min (70 atoms, 16 k-points) on 16 vCPUs, summing to 2.9 h.", "r²SCAN DFPT permittivity and Born charges with their ground state (14 atoms, 4×4×4 k-mesh, 7×7×7 k-mesh for the density and further k-points of its own for the field's response): 4.1 min on 16 vCPUs (AMD EPYC).", "phonopy, phonon spectrum and thermal properties from given force constants (14 atoms): 10 s on 4 vCPUs (Intel Xeon).", "phonopy, phonon density of states from given force constants (14 atoms): 5 s on 4 vCPUs (Intel Xeon).", "phonopy, phonon dispersion from given force constants (14 atoms): 2 s on 4 vCPUs (Intel Xeon).", "Together these used 48 vCPU-hours."]}}